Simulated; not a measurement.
{"material": "amorphous Si₆₅La₂₆Ta₉ oxide", "family": "silicate, aluminate and oxynitride glasses", "design": {"Al": 0, "Mg": 0, "Sr": 0, "La": 26, "Y": 0, "Sc": 0, "Ta": 9, "Ti": 0, "nitrogen": 0}, "nominal_atomic_percent": {"Si": 22.3, "La": 8.92, "Ta": 3.09, "O": 65.69}, "method": "A learned potential (a NEP fitted to r²SCAN) cooled 16 melts of about 400 atoms from 3841 K at 7 K/ps in LAMMPS. Anions were kept from pairing in the melts, and any percentage of N in the name is of the anions. The densities and neighbours are the potential's, at 300 K, over the 16 that stayed amorphous. The mean coordination counts the anions around a cation, which lie within 3.2 Å of La, 2.1 Å of Si and 2.6 Å of Ta. The neighbours are counted in the same way. The rest are means over small cells, which the potential quenched faster. r²SCAN in the DFT code relaxed the atoms without spin, in a cell whose volume the potential had set, and HSE06 was run on the result. A gap lies between a cell's highest filled and lowest empty levels at Γ, so tail and defect states count. The formation energy is from the elements' crystals and O₂ and N₂ molecules, with no correction. The quench is many orders of magnitude faster than any real melt's, and the glass has no hydrogen or pores, so a deposited film may be denser or lighter. This composition may crystallise or unmix when it is really melted.", "check_against_measurements": {"summary": "This method's density was compared with 56 measurements on bulk silicate, aluminate and oxynitride glasses, of which 23 were new after the potential's last refit. It was 4% low on average and 11% low at worst, in the only glass with Ta, and a change between two glasses was off by 3.7% (root mean square). Only one glass had Ti, and every one with nitrogen also had Mg, Sr, Sc, Y or La. The number density is the same quantity over the known mean mass, so it has the same errors. No deposited film was compared, and nor was any gap, formation energy or coordination number.", "properties": {"density": {"bar": "met", "least_change_taken_as_resolved": "8%"}, "number density": {"bar": "met", "least_change_taken_as_resolved": "8%"}}}, "density_g_per_cm3": {"mean": 3.835, "standard_error": 0.008}, "atoms_per_nm3": {"mean": 66.455, "standard_error": 0.143}, "mean_coordination": {"mean": 4.916, "standard_error": 0.012}, "formation_energy_ev_per_atom": {"mean": -3.129, "standard_error": 0.01}, "r2scan_gap_ev": {"mean": 4.167, "standard_error": 0.123}, "hse06_gap_ev": {"mean": 5.346, "standard_error": 0.129}, "each_glass_density_g_per_cm3": [3.831, 3.838, 3.881, 3.806, 3.79, 3.832, 3.835, 3.863, 3.856, 3.898, 3.783, 3.858, 3.795, 3.85, 3.818, 3.822], "neighbours": {"La": {"O": {"number": 6.982, "distance_angstrom": 2.572}}, "Si": {"O": {"number": 4.0, "distance_angstrom": 1.631}}, "Ta": {"O": {"number": 5.553, "distance_angstrom": 1.985}}}, "small_cells": {"asked": 6, "relaxed": 6, "with_hse06": 6, "whose_relaxation_ended_early": 0, "with_crystalline_order": 0}, "run_times": ["a learned potential's quench at 7 K/ps in LAMMPS, 4 melts to a run, 4 runs (399 to 400 atoms): 3,709 to 4,200 s each on 4 vCPUs (AMD EPYC).", "a learned potential's quench of 6 small cells in LAMMPS (82 atoms): 205 s on 4 vCPUs (AMD EPYC).", "r²SCAN relaxation, 6 runs (81 to 82 atoms): 50 to 122 s each on 16 vCPUs (AMD EPYC, Intel Xeon).", "r²SCAN single point, 6 runs (81 to 82 atoms): 7 to 18 s each on 16 vCPUs (AMD EPYC, Intel Xeon).", "HSE06 single point, 6 runs (81 to 82 atoms): 15 to 77 s each on 16 vCPUs (AMD EPYC, Intel Xeon)."]}